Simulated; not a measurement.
{"formula": "Al2Si4O11", "space_group": "P-1", "property": "point defect", "of": {"defect": "interstitial Al"}, "method": {"name": "HSE06 supercell at one k-point, with the atoms held where r²SCAN+rVV10 left them after a search in PBEsol, and corrected for its size", "program": "VASP 6.6.1, with our DFT code for the band gap and the permittivities, and pydefect 0.10.1 for the correction", "known_error": "This sort of defect wasn't checked systematically, but donors' levels deeper than 0.1 eV were 0.3 eV from measured ones on average, and anion vacancies' 0.5 eV."}, "notes": ["Charges from +3 to −1 were calculated, in a supercell of 68 atoms whose images lie 10.4 Å apart. There, at one mean-value k-point, away from Γ, VASP relaxed twelve defect structures with PBEsol, and then, with r²SCAN+rVV10, the best at each charge that the defect held. A relaxation stops, often at its first step in the second functional, once it is predicted to gain under 4 meV more in the first or 8 meV in the second, and that gain is counted. One that runs out of steps may have up to 50 meV left. The size correction (after Kumagai and Oba) uses a static permittivity of 4.1 to 5.8 by axis.", "Each charge's spin was chosen in PBEsol, at a k-point that splits degenerate levels, so a higher one may be the true one. Only its likeliest places were calculated, so a lower one may have been missed. Only the nearest neighbours are listed, so longer bonds may be left out.", "The remaining notes are on the crystal's structure and ground state.", "The gap in r²SCAN+rVV10 is typically 20 to 30% too narrow, by our tests."], "caution": "Some of these results are doubtful; see the notes after them.", "structure": {"cell": {"a": 5.182, "b": 5.189, "c": 9.364, "alpha": 85.86, "beta": 79.27, "gamma": 61.36}, "sites": [["Al", "2i", 0.1879, 0.1873, -0.0002], ["Si", "2i", 0.2324, 0.5103, 0.7021], ["Si", "2i", 0.4129, 0.137, 0.2993], ["O", "1a", 0, 0, 0], ["O", "2i", 0.0613, 0.2812, 0.3687], ["O", "2i", 0.1163, 0.4895, 0.8749], ["O", "2i", 0.3998, 0.1813, 0.6319], ["O", "2i", 0.461, 0.6432, 0.6755], ["O", "2i", 0.449, 0.0757, 0.1259]], "relaxed_in": "r²SCAN+rVV10", "starting_structure": "a measured one from the Crystallography Open Database"}, "values": {"host_band_gap_eV": 6.12, "stable_charges": [3, 2, 1, 0, -1], "transition_levels": [{"charges": "+3/+2", "above_valence_band_eV": 1.59, "below_conduction_band_eV": 4.53}, {"charges": "+2/+1", "above_valence_band_eV": 1.68, "below_conduction_band_eV": 4.44}, {"charges": "+1/0", "above_valence_band_eV": 5.1, "below_conduction_band_eV": 1.02}, {"charges": "0/-1", "above_valence_band_eV": 5.44, "below_conduction_band_eV": 0.67}]}, "ground_state": {"method": "r²SCAN+rVV10", "program": "our DFT code", "energy_above_hull_meV_per_atom": 56, "magnetic_order": "none"}, "notes_on_the_results": {"notes": ["VASP then ran HSE06 on five of the defect's structures and on the perfect cell, with the atoms held. Those are the states that were stable in r²SCAN or might become so, and the hybrid hasn't tested any other charge. The valence-band top is the perfect cell's highest level, moved by r²SCAN's step from its k-point to the true top, and the gap of 6.1 eV is HSE06's by our DFT code.", "As the Fermi level rises through the gap, the defect's charge goes from +3 to +2, then +1, then 0, then −1. (+3/+2) lies 1.59 eV above the valence-band top and 4.53 eV below the conduction-band bottom. (+2/+1) lies 1.68 eV above the valence-band top and 4.44 eV below the conduction-band bottom. (+1/0) lies 5.10 eV above the valence-band top and 1.02 eV below the conduction-band bottom. (0/−1) lies 5.44 eV above the valence-band top and 0.67 eV below the conduction-band bottom.", "Counting from the valence-band top, the study from r²SCAN+rVV10's energies, in the same gap, has (+3/+2) at 1.59 eV; (+2/+1) at 1.93 eV; (+1/0) at 4.99 eV; (0/−1) at 5.40 eV.", "At a charge of +3, it has 5 O at 1.89 to 1.99 Å. At a charge of +2, with one unpaired electron and 64% of the atoms' spin on one Al, it has 4 O at 1.99 to 2.15 Å. At a charge of +1, it has 1 O at 1.82 Å. At a charge of 0, with one unpaired electron and 47% of the atoms' spin on one Al and one O, it has 1 O at 1.91 Å. At a charge of −1, it has 3 O at 2.06 to 2.50 Å, and one O atom has moved 1.0 Å away from it.", "The charge +2 is stable by only 0.04 eV, which is within this method's error, so it may not be stable at all. HSE06 often makes so wide a gap too narrow, by a few tenths of an eV or, in the widest, by over 2 eV, so levels may lie further from one edge or both than is given, and one just inside the true gap may be missed."]}, "run_times": {"this_property": ["Our DFT code, r²SCAN single point (17 atoms, 60 k-points): 8 s on 4 vCPUs (AMD EPYC).", "Our DFT code, r²SCAN single point (17 atoms, 196 k-points): 7 s on 16 vCPUs (AMD EPYC).", "Our DFT code, r²SCAN single point with band energies, 2 runs (17 atoms): 7 s (60 k-points, bands at 132 k-points) and 7 s (108 k-points, bands at 4 k-points) on 16 vCPUs (AMD EPYC).", "Our DFT code, r²SCAN single point with band energies (17 atoms, 60 k-points, bands at 7 k-points): 7 s on 4 vCPUs (AMD EPYC).", "Our DFT code, HSE06 single point with band energies (17 atoms, 30 k-points, bands at 1 k-point): 54 s on 16 vCPUs (AMD EPYC).", "Our DFT code, r²SCAN DFPT Γ-point phonons, permittivity and Born charges with their ground state (17 atoms, 60 k-points, further k-points of its own for the field's response): 27 s on 16 vCPUs (AMD EPYC).", "pydefect, finite-size charge corrections, 18 runs: 2 to 3 s each on 4 vCPUs, summing to 46 s.", "Its runs, timed or not, include those on the perfect crystal, and the semilocal search for the defect's structures."]}}